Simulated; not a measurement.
{"formula": "MgZn3O4", "space_group": "Cm", "property": "point defect", "of": {"defect": "Li on Mg's site"}, "method": {"name": "HSE06 supercell at one k-point, with the atoms held where r²SCAN left them after a search in PBEsol, and corrected for its size", "program": "VASP 6.6.1, with our DFT code for the band gap and the permittivities, and pydefect 0.10.1 for the correction", "known_error": "Only two deep acceptors' levels were checked, which were 0.06 and 0.13 eV deeper than measured; it binds localised holes less deeply than our study in r²SCAN, by up to 2 eV in the widest gaps."}, "notes": ["Charges from +1 to −1 were calculated, in a supercell of 72 atoms whose images lie 9.8 Å apart. There, at one mean-value k-point, away from Γ, VASP relaxed eight defect structures with PBEsol, and then, with r²SCAN, the best at each charge that the defect held. A relaxation stops, often at its first step in the second functional, once it is predicted to gain under 4 meV more in the first or 8 meV in the second, and that gain is counted. One that runs out of steps may have up to 50 meV left. The size correction (after Kumagai and Oba) uses a static permittivity of 7.6 to 8.6 by axis.", "Only the nearest neighbours are listed, so longer bonds may be left out.", "The remaining notes are on the crystal's structure and ground state.", "The gap of an oxide of Zn, Cd, In or tetravalent Sn in r²SCAN is often half the real one."], "caution": "Some of these results are doubtful; see the notes after them.", "structure": {"cell": {"a": 11.784, "b": 3.25, "c": 5.609, "beta": 118.43}, "sites": [["Mg", "2a", 0, 0, 0], ["Zn", "2a", 0.2474, 0, 0.9094], ["Zn", "2a", 0.4985, 0, 0.495], ["Zn", "2a", 0.7481, 0, 0.4147], ["O", "2a", 0.0565, 0, 0.7219], ["O", "2a", 0.3064, 0, 0.3042], ["O", "2a", 0.5571, 0, 0.2204], ["O", "2a", 0.8096, 0, 0.8084]], "relaxed_in": "r²SCAN", "starting_structure": "a calculated one from the Materials Project"}, "values": {"host_band_gap_eV": 3.08, "stable_charges": [0, -1], "further_charges_may_be_stable": true, "transition_levels": [{"charges": "0/-1", "above_valence_band_eV": null, "below_conduction_band_eV": null}]}, "ground_state": {"method": "r²SCAN", "program": "our DFT code", "energy_above_hull_meV_per_atom": 25, "magnetic_order": "none"}, "notes_on_the_results": {"notes": ["VASP then ran HSE06 on two of the defect's structures and on the perfect cell, with the atoms held. Those are the states that were stable in r²SCAN or might become so, and the hybrid hasn't tested any other charge. The valence-band top is the perfect cell's highest level, moved by r²SCAN's step from its k-point to the true top, and the gap of 3.1 eV is HSE06's by our DFT code.", "As the Fermi level rises through the gap, the defect's charge goes from 0 to −1. (0/−1) isn't settled: at a charge of 0, the study in r²SCAN, with self-interaction taken out, traps its hole, and the hybrid binds it less than that study does, and by under 0.6 eV if at all, on a structure from that study. It isn't known whether the defect can turn positive.", "Counting from the valence-band top, the study from r²SCAN's energies, in the same gap, has (0/−1) at 0.69 eV. That study's energy at a charge of 0 isn't plain r²SCAN's, whose self-interaction tends to spread a carrier. The trapped hole's energy is taken from its orbital, as calculated in the same structure without that carrier.", "At a charge of −1, it has 4 O at 1.97 Å, where Mg had 4 O at 1.96 Å.", "With self-interaction taken out, the study in r²SCAN traps a hole 0.69 eV from the valence-band top, at a charge of 0. Methods can differ by half an eV or more on such a carrier, even on one structure.", "These further numbers aren't settled. A state at a charge of 0 isn't counted, since a carrier is bound less than in r²SCAN with its self-interaction taken out. If it is counted, then by HSE06's own states, at 0 and −1, (0/−1) lies 0.34 eV above the valence-band top.", "No starting structure put a second hole into the first one's distortion, so a state with two may lie lower than any here, which would deepen its level or add one.", "HSE06 often makes so wide a gap too narrow, by a few tenths of an eV or, in the widest, by over 2 eV, so levels may lie further from one edge or both than is given, and one just inside the true gap may be missed."]}, "run_times": {"this_property": ["Our DFT code, r²SCAN single point (8 atoms, 96 k-points): 5 s on 4 vCPUs (AMD EPYC 9R45).", "Our DFT code, HSE06 single point with band energies (8 atoms, 108 k-points, bands at 1 k-point): 26 s on 16 vCPUs (AMD EPYC).", "Our DFT code, r²SCAN single point with band energies (8 atoms, 225 k-points, bands at 4 k-points): 7 s on 4 vCPUs (Intel Xeon 6975P-C).", "Our DFT code, r²SCAN DFPT Γ-point phonons, permittivity and Born charges with their ground state (8 atoms, 160 k-points, further k-points of its own for the field's response): 1.8 min on 4 vCPUs (AMD EPYC 9R45).", "pydefect, finite-size charge corrections, 12 runs: 2 to 4 s each on 4 vCPUs (AMD EPYC), summing to 34 s.", "Its runs, timed or not, include those on the perfect crystal, and the semilocal search for the defect's structures."]}}